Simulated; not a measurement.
{"subject": "A step of wet etching: the Si–O bond of Si(CH₂Cl)(CH₃)₂–OSiH₃, attacked in water by F⁻, with 3 further water molecules", "context": "The cluster is a free molecule that stands for one site of a silylated oxide or low-k film, with no lattice to hold it. The etchant is met in ammonium fluoride and buffered HF. Clusters and etchants are crossed systematically, so this needn't be a workable etch, and one step's rate isn't a film's etch rate.", "cluster_smiles": "C[Si:1](C)(CCl)[O:2][SiH3]", "etchant_smiles": "[F-:3]", "numbered_atoms": "1 is the centre, 2 leaves it, and 3 or an atom like it attacks. Protons on N, O, S and halogens are free to move, so the names are of the starting forms.", "total_charge": -1, "method": {"search": "A learned potential (OrbMol-v2), with a correction for the solvent that we fitted to DFT, searched at random for the complexes, intermediates and saddles, with protons passing directly or by way of the other molecules. It kept only paths on which the named etchant breaks the named bond, though a water may bind the centre too, and which leave the cluster's other bonds whole. So an attack by another of the molecules, on another bond or on a capping group may be faster. Most of that search ran on a quicker network that we taught to copy the potential, which then refined the lowest. All structures are closed shells, so no path by way of radicals, or of the solid's own electrons and holes, was searched.", "structures_and_vibrations": "B3LYP-D4 in PySCF, in a C-PCM continuum of water with SMD's radii (but at least 2 Å for metals), then converged the lowest candidates, followed each saddle downhill to both its ends by relaxations in short steps, and gave the vibrations, by differences of its forces. Its basis is def2-SVP on H to F, and def2-TZVP on heavier atoms without the main groups' f functions, with diffuse functions on N, chalcogens and halogens. Every structure, vibration and energy here is from DFT or beyond. ", "energies": "Final energies are single points by PySCF, in the def2-TZVPD basis with density fitting, in SMD's continuum of water at 25 °C, with SMD18's radii for Br and I and at least 2 Å for each metal. Elements past Kr have def2's scalar-relativistic core potentials, and there is no other relativity, no spin–orbit coupling and no counterpoise correction. The second continuum is C-PCM, with 1.2 times the van der Waals radii (1.32 Å for H, and at least 2.4 Å for metals) and no surface tensions. The values in a vacuum are on the same structures. There most ions with two or more negative charges don't bind their last electrons, which only the basis holds in. CCSD(T) is a composite estimate of its basis limit in a vacuum, with ωB97M-V's solvation energy added: Hartree–Fock in quadruple zeta, MP2's correlation extrapolated from triple and quadruple zeta (both by PySCF), and Psi4's DLPNO-CCSD(T) less its local MP2 in triple zeta, with its normal cut-offs, but for a tight one on pairs and looser ones on triples. The bases are jun-cc-pV(n+d)Z for H, B to F and Al to Cl, cc-pwCVnZ for the d block, and aug-cc-pwCVnZ less its highest diffuse shell for the heavier p block, with core potentials from Cu on. The d block's outer cores and the heavier p block's d shells are correlated, and other cores are frozen. On 14 small reactions of ours, the local approximation was 0.014 eV (0.6% of their mean size) from canonical CCSD(T) on average, and at most 0.04 eV (3%), and bound every complex a little too weakly.", "charges_and_bond_orders": "Charges, Wiberg's bond orders (both in intrinsic atomic orbitals) and frontier levels are ωB97M-V's in SMD. Atoms are numbered by their lines in that point's own structure, and angles are in degrees.", "free_energies": "A free energy adds to each method's energy the zero-point and thermal terms of a rigid rotor and harmonic oscillator, with Grimme's free-rotor entropy for soft modes, at 1 mol/L. Each state is the lowest arrangement that was found for it, with no symmetry number or entropy of conformers, so values are for one bond. Changes of conformer and of hydrogen bonds, the moves of protons away from an intermediate's centre or within the reactants' and products' complexes, and a metal's uptake of water are all taken to be fast.", "barriers_and_rates": "The barrier is the largest rise in free energy along the path, from the separate reactants, their complex, or any intermediate that is reached before that rise's top. B3LYP-D4, with estimated thermal terms, judges which minima off the path are so reached. But where such a minimum seemed deep enough to raise the barrier, and its way in lay within about 30 kJ/mol of that top, ωB97M-V at 25 °C settles it for all methods. Every method's barrier is along the path that is lowest by ωB97M-V, which needn't be its own lowest. Rates are Eyring's, with no tunnelling or recrossing. The continuum is that of pure water at 25 °C at every temperature, which is a rough stand-in for a hot or concentrated bath, and its own entropy is counted in the energy. Bringing molecules together costs a gas's entropy here, so a barrier from the separate reactants probably grows too fast with temperature, by roughly 15 kJ/mol in 100 K, and these rates give no reliable activation energy."}, "known_errors": "These calculations missed their check against measurements, in every method. On 31 measured rates of molecules in water, ωB97M-V's barriers are 13 kJ/mol (17%) off on average, which is over a hundredfold in rate. It orders 49 of 53 clearly different pairs of molecules' rates rightly, but its differences are about as far off as the measured ones are large. Against 19 etch rates of Si, Ge and their compounds, each taken as one site's barrier, it's 27 kJ/mol (30%) off, and orders only 16 of 21 clear pairs rightly, so it doesn't predict selectivities. Its 22 activation energies are 30 kJ/mol (51%) too low on average. No molecule tested an oxidation, fluoride's attack on Si, or any bond of Si or Ge but Si–O, and nothing tested HfO₂, ZrO₂, a low-k film or any III–V compound but AlN. For Si–O bonds, ωB97M-V's barriers are 13 kJ/mol (19%) too high on average for four methylsiloxanes with H₃O⁺ and OH⁻, but 30 (30%) too low against six etch rates of silica. In our own tests, three new searches in place of the one, with an earlier and less thorough way of following them up, moved 102 barriers by 4 kJ/mol (6%) on average, 13 of them by over 10, and by at most 26. Converging and vibrating the structures again in a triple-zeta basis on every atom moved 21 smaller cases' barriers by 1.2 kJ/mol (1.4%) on average, and by at most 4. The forces leave out the grid's response. Adding it, on a finer grid, moved 34 structures' free energies by 0.3 kJ/mol on average (0.4% of a typical barrier), and by at most 3.", "separate_reactants": {"about": "The zero of every level is the cluster alone at 1 mol/L, and the etchant together with its waters at 1 mol/L, each in the continuum.", "cluster": {"centre": "Si2", "centre's_charge": 1.59, "centre's_neighbours": [{"atoms": "Si2–O6", "group": "O(Si), which leaves", "length_ang": 1.657, "bond_order": 0.73, "charge": -1.0, "hydrogen_bonds_accepted": 0}, {"atoms": "Si2–C1", "group": "CH₃", "length_ang": 1.857, "bond_order": 0.84, "charge": -0.91, "angle_from_the_leaving_atom": 108}, {"atoms": "Si2–C3", "group": "CH₃", "length_ang": 1.858, "bond_order": 0.84, "charge": -0.92, "angle_from_the_leaving_atom": 110}, {"atoms": "Si2–C4", "group": "CH₂(Cl)", "length_ang": 1.888, "bond_order": 0.77, "charge": -0.68, "angle_from_the_leaving_atom": 107}], "highest_filled_eV": -9.965, "lowest_empty_eV": 0.876}, "etchant_with_its_waters": {"molecules": "F⁻ + 3 H₂O", "highest_filled_eV": -11.043, "imaginary_modes_counted_as_real_per_cm": ["44i"]}}, "mechanism": "associative: the centre takes a new group, and the bond breaks afterwards", "lowest_path_found": [{"point": "the reactants' complex", "molecules": "Si₂C₃H₁₁OCl + F⁻ + 3 H₂O", "free_energy_at_25_C_kJ_per_mol": {"ωB97M-V": 35.3, "PBE0-D3(BJ)": 34.2, "r²SCAN-D4": 32.6, "LC-ωPBE-D3(BJ)": 37.4, "ωB97M-V in C-PCM": 43.7}, "energy_without_thermal_terms_by_ωB97M-V_kJ_per_mol": -29.0, "centre": "Si2", "centre's_charge": 1.57, "centre's_neighbours": [{"atoms": "Si2–O6", "group": "O(Si), which leaves", "length_ang": 1.667, "bond_order": 0.71, "charge": -0.99, "hydrogen_bonds_accepted": 1}, {"atoms": "Si2–C1", "group": "CH₃", "length_ang": 1.856, "bond_order": 0.85, "charge": -0.91, "angle_from_the_leaving_atom": 110}, {"atoms": "Si2–C3", "group": "CH₃", "length_ang": 1.855, "bond_order": 0.85, "charge": -0.9, "angle_from_the_leaving_atom": 108}, {"atoms": "Si2–C4", "group": "CH₂(Cl)", "length_ang": 1.887, "bond_order": 0.77, "charge": -0.67, "angle_from_the_leaving_atom": 107}]}, {"point": "saddle 1", "what": "Between the two ends of its descents, Si2–F8 forms.", "unstable_mode_per_cm": "87i", "that_mode_mostly_changes": ["Si2–F8"], "free_energy_at_25_C_kJ_per_mol": {"ωB97M-V": 80.3, "PBE0-D3(BJ)": 89.4, "r²SCAN-D4": 80.4, "LC-ωPBE-D3(BJ)": 90.7, "ωB97M-V in C-PCM": 79.0}, "energy_without_thermal_terms_by_ωB97M-V_kJ_per_mol": 9.7, "centre": "Si2", "centre's_charge": 1.54, "centre's_neighbours": [{"atoms": "Si2–O6", "group": "O(Si), which leaves", "length_ang": 1.72, "bond_order": 0.61, "charge": -1.01, "hydrogen_bonds_accepted": 1}, {"atoms": "Si2–C1", "group": "CH₃", "length_ang": 1.865, "bond_order": 0.85, "charge": -0.89, "angle_from_the_leaving_atom": 103}, {"atoms": "Si2–C3", "group": "CH₃", "length_ang": 1.868, "bond_order": 0.85, "charge": -0.88, "angle_from_the_leaving_atom": 99}, {"atoms": "Si2–C4", "group": "CH₂(Cl)", "length_ang": 1.906, "bond_order": 0.78, "charge": -0.64, "angle_from_the_leaving_atom": 101}, {"atoms": "Si2–F8", "group": "F", "length_ang": 2.46, "bond_order": 0.12, "charge": -0.76, "hydrogen_bonds_accepted": 1, "angle_from_the_leaving_atom": 170}]}, {"point": "intermediate 1", "what": "an adduct", "molecules": "Si₂C₃H₁₁OClF⁻ + 3 H₂O", "free_energy_at_25_C_kJ_per_mol": {"ωB97M-V": 66.2, "PBE0-D3(BJ)": 77.5, "r²SCAN-D4": 67.1, "LC-ωPBE-D3(BJ)": 79.1, "ωB97M-V in C-PCM": 63.6}, "energy_without_thermal_terms_by_ωB97M-V_kJ_per_mol": -8.0, "centre": "Si2", "centre's_charge": 1.54, "centre's_neighbours": [{"atoms": "Si2–O6", "group": "O(Si), which leaves", "length_ang": 1.8, "bond_order": 0.51, "charge": -1.02, "hydrogen_bonds_accepted": 1}, {"atoms": "Si2–C1", "group": "CH₃", "length_ang": 1.881, "bond_order": 0.83, "charge": -0.89, "angle_from_the_leaving_atom": 97}, {"atoms": "Si2–C3", "group": "CH₃", "length_ang": 1.887, "bond_order": 0.83, "charge": -0.88, "angle_from_the_leaving_atom": 93}, {"atoms": "Si2–C4", "group": "CH₂(Cl)", "length_ang": 1.925, "bond_order": 0.76, "charge": -0.64, "angle_from_the_leaving_atom": 95}, {"atoms": "Si2–F8", "group": "F", "length_ang": 1.934, "bond_order": 0.32, "charge": -0.67, "hydrogen_bonds_accepted": 1, "angle_from_the_leaving_atom": 172}]}, {"point": "saddle 2", "what": "Between the two ends of its descents, Si2–O6 breaks.", "unstable_mode_per_cm": "91i", "that_mode_mostly_changes": ["Si2–O6"], "free_energy_at_25_C_kJ_per_mol": {"ωB97M-V": 80.5, "PBE0-D3(BJ)": 87.5, "r²SCAN-D4": 78.3, "LC-ωPBE-D3(BJ)": 93.8, "ωB97M-V in C-PCM": 77.5}, "energy_without_thermal_terms_by_ωB97M-V_kJ_per_mol": 4.9, "centre": "Si2", "centre's_charge": 1.58, "centre's_neighbours": [{"atoms": "Si2–O6", "group": "O(Si), which leaves", "length_ang": 2.385, "bond_order": 0.18, "charge": -1.03, "hydrogen_bonds_accepted": 2}, {"atoms": "Si2–C1", "group": "CH₃", "length_ang": 1.87, "bond_order": 0.85, "charge": -0.89, "angle_from_the_leaving_atom": 82}, {"atoms": "Si2–C3", "group": "CH₃", "length_ang": 1.87, "bond_order": 0.84, "charge": -0.89, "angle_from_the_leaving_atom": 83}, {"atoms": "Si2–C4", "group": "CH₂(Cl)", "length_ang": 1.897, "bond_order": 0.79, "charge": -0.65, "angle_from_the_leaving_atom": 84}, {"atoms": "Si2–F8", "group": "F", "length_ang": 1.706, "bond_order": 0.52, "charge": -0.65, "hydrogen_bonds_accepted": 0, "angle_from_the_leaving_atom": 179}]}, {"point": "the products' complex", "molecules": "SiC₃H₈ClF + SiH₃O⁻ + 3 H₂O", "free_energy_at_25_C_kJ_per_mol": {"ωB97M-V": 67.1, "PBE0-D3(BJ)": 64.5, "r²SCAN-D4": 58.0, "LC-ωPBE-D3(BJ)": 76.1, "ωB97M-V in C-PCM": 66.9}, "energy_without_thermal_terms_by_ωB97M-V_kJ_per_mol": 2.6, "centre": "Si2", "centre's_charge": 1.64, "centre's_neighbours": [{"atoms": "Si2–O6", "group": "O(Si), which leaves", "length_ang": 4.351, "bond_order": 0, "charge": -1.08, "hydrogen_bonds_accepted": 2}, {"atoms": "Si2–C1", "group": "CH₃", "length_ang": 1.851, "bond_order": 0.85, "charge": -0.91}, {"atoms": "Si2–C3", "group": "CH₃", "length_ang": 1.848, "bond_order": 0.86, "charge": -0.92}, {"atoms": "Si2–C4", "group": "CH₂(Cl)", "length_ang": 1.878, "bond_order": 0.79, "charge": -0.68}, {"atoms": "Si2–F8", "group": "F", "length_ang": 1.651, "bond_order": 0.6, "charge": -0.58, "hydrogen_bonds_accepted": 1}], "imaginary_modes_counted_as_real_per_cm": ["14i"]}], "barrier": {"at_25_C_kJ_per_mol": {"ωB97M-V": 80.5, "PBE0-D3(BJ)": 89.4, "r²SCAN-D4": 80.4, "LC-ωPBE-D3(BJ)": 93.8, "ωB97M-V in C-PCM": 79.0}, "range_over_the_methods_kJ_per_mol": 14.8, "that_range_as_percent_of_ωB97M-V's_barrier": 18, "by_ωB97M-V_it_runs": "from the separate reactants to saddle 2", "its_parts_by_ωB97M-V_kJ_per_mol": {"energy_in_a_vacuum": -81.2, "the_continuum": 86.1, "zero_point_energy": 13.6, "thermal_enthalpy": -4.6, "minus_T_times_entropy": 66.7}, "the_same_rise_by_the_structures'_B3LYP-D4_kJ_per_mol": 99.3}, "rates": [{"celsius": 25, "barrier_by_ωB97M-V_kJ_per_mol": 80.5, "log10_of_the_rate_per_second_with_1_mol_per_L_of_etchant": {"ωB97M-V": -1.3, "PBE0-D3(BJ)": -2.9, "r²SCAN-D4": -1.3, "LC-ωPBE-D3(BJ)": -3.6, "ωB97M-V in C-PCM": -1.1}, "log10_of_the_dilute_rate_constant_from_the_separate_reactants_by_ωB97M-V_L_per_mol_s": -1.3}, {"celsius": 80, "barrier_by_ωB97M-V_kJ_per_mol": 92.3, "log10_of_the_rate_per_second_with_1_mol_per_L_of_etchant": {"ωB97M-V": -0.8, "PBE0-D3(BJ)": -2.0, "r²SCAN-D4": -0.7, "LC-ωPBE-D3(BJ)": -2.7, "ωB97M-V in C-PCM": -0.5}}], "net_reaction": {"about": "That bond's reaction with the neutral reagent, between separate molecules in the continuum with no explicit water, each at 1 mol/L but for water, which is pure. Against eight measured equilibria, ωB97M-V's net reactions are 28 kJ/mol (109%) too favourable for the four in which HF replaces a borate's OH, and 6 (47%) off on average for the rest. Against the NBS tables (Wagman et al., J. Phys. Chem. Ref. Data 11, Suppl. 2, 1982), ωB97M-V in SMD hydrates a lone HF 14 kJ/mol (43%) too weakly, and a water 4 kJ/mol (16%) too strongly, which by itself makes the side with HF too high.", "smiles": "C[Si](C)(CCl)O[SiH3] + F >> C[Si](C)(F)CCl + O[SiH3]", "free_energy_at_25_C_kJ_per_mol": {"ωB97M-V": -31.1, "PBE0-D3(BJ)": -29.1, "r²SCAN-D4": -34.0, "LC-ωPBE-D3(BJ)": -27.6, "CCSD(T)": -28.6, "ωB97M-V in C-PCM": -27.6}, "energy_without_thermal_terms_by_ωB97M-V_kJ_per_mol": -23.9}, "starts_in_the_search": 10755, "series": ["Si(CH₃)₂R–OSiH₃, in which what changes is the group R on the centre", "Si(CH₂Cl)(CH₃)₂–OSiH₃ with each etchant"], "structures_ang": {"the separate cluster": ["C -0.758 1.042 1.880", "Si -0.180 -0.002 0.457", "C 1.133 -1.222 0.944", "C -1.672 -0.904 -0.266", "Cl -1.213 -1.819 -1.777", "O 0.403 1.002 -0.726", "Si 1.142 1.076 -2.189", "H -1.189 0.407 2.672", "H -1.528 1.763 1.559", "H 0.085 1.605 2.314", "H 1.471 -1.816 0.081", "H 2.007 -0.701 1.368", "H 0.745 -1.917 1.708", "H -2.473 -0.210 -0.557", "H -2.088 -1.643 0.434", "H 0.132 1.167 -3.271", "H 1.990 2.292 -2.217", "H 1.993 -0.119 -2.412"], "the reactants' complex": ["C -0.502 -2.584 1.640", "Si -0.229 -1.251 0.377", "C -0.479 -1.836 -1.365", "C 1.516 -0.550 0.530", "Cl 1.756 0.245 2.157", "O -1.277 0.014 0.659", "Si -1.922 0.890 1.901", "F 0.836 2.453 -1.913", "O 2.190 0.510 -2.953", "O 1.467 3.252 0.469", "O -1.636 1.660 -1.733", "H -1.531 -2.972 1.577", "H -0.334 -2.215 2.664", "H 0.193 -3.421 1.458", "H -1.496 -2.240 -1.494", "H 0.241 -2.635 -1.606", "H -0.339 -1.015 -2.086", "H 2.288 -1.327 0.445", "H 1.715 0.224 -0.222", "H -1.234 2.198 2.004", "H -3.357 1.114 1.606", "H -1.785 0.152 3.179", "H 1.660 1.248 -2.536", "H 1.849 -0.298 -2.544", "H 1.481 2.465 1.035", "H 1.227 2.915 -0.440", "H -1.603 1.029 -0.994", "H -0.695 1.977 -1.816"], "saddle 1": ["C -1.871 1.497 1.269", "Si -0.523 0.540 0.406", "C 1.058 1.467 0.045", "C -1.193 -0.726 -0.852", "Cl -1.574 -2.376 -0.147", "O 0.069 -0.511 1.633", "Si -0.446 -1.278 2.985", "F -1.172 1.784 -1.615", "O 2.117 -1.091 -2.557", "O 2.100 -1.837 0.209", "O 0.458 1.014 -3.367", "H -2.268 2.300 0.633", "H -1.482 1.943 2.200", "H -2.704 0.828 1.544", "H 0.858 2.472 -0.348", "H 1.673 0.930 -0.693", "H 1.644 1.554 0.973", "H -2.134 -0.376 -1.286", "H -0.485 -0.914 -1.666", "H -1.925 -1.295 3.090", "H 0.061 -2.673 2.982", "H 0.095 -0.588 4.186", "H 1.517 -0.336 -2.756", "H 2.033 -1.261 -1.595", "H 1.875 -2.779 0.209", "H 1.411 -1.418 0.770", "H 1.005 1.780 -3.592", "H -0.196 1.349 -2.659"], "intermediate 1": ["C -0.546 1.055 -2.446", "Si -0.077 0.143 -0.869", "C 1.711 -0.420 -0.659", "C -1.538 -0.536 0.184", "Cl -2.383 0.583 1.362", "O 0.178 1.603 0.152", "Si -0.349 3.137 0.247", "F -0.373 -1.558 -1.740", "O 0.969 0.467 2.520", "O 0.334 -3.530 -0.133", "O 0.785 -2.375 2.432", "H 0.117 1.922 -2.609", "H -1.575 1.445 -2.368", "H -0.498 0.411 -3.335", "H 2.069 -0.942 -1.559", "H 2.380 0.430 -0.453", "H 1.801 -1.125 0.182", "H -2.335 -0.882 -0.485", "H -1.215 -1.393 0.788", "H -1.663 3.353 -0.415", "H 0.621 4.069 -0.398", "H -0.472 3.544 1.673", "H 0.679 0.922 1.690", "H 0.309 0.722 3.181", "H -0.425 -4.127 -0.063", "H 0.045 -2.822 -0.766", "H 0.621 -2.699 1.520", "H 0.830 -1.397 2.366"], "saddle 2": ["C -1.875 -0.996 -1.361", "Si -0.498 -1.624 -0.263", "C -0.708 -1.863 1.580", "C 1.295 -1.351 -0.820", "Cl 1.441 -1.409 -2.645", "O -0.376 0.675 0.358", "Si -1.615 1.549 0.918", "F -0.560 -3.263 -0.730", "O 0.645 1.840 -1.799", "O 1.833 0.897 1.793", "O 3.056 2.172 -0.389", "H -2.736 -0.672 -0.754", "H -1.549 -0.134 -1.960", "H -2.222 -1.787 -2.044", "H 0.135 -1.419 2.130", "H -1.627 -1.376 1.939", "H -0.763 -2.934 1.829", "H 1.928 -2.170 -0.451", "H 1.737 -0.399 -0.519", "H -1.188 2.478 2.011", "H -2.234 2.403 -0.141", "H -2.722 0.722 1.484", "H 0.764 1.134 -2.453", "H 0.236 1.383 -1.002", "H 1.630 1.477 2.542", "H 2.274 2.109 -0.981", "H 2.730 1.756 0.441", "H 0.966 0.802 1.289"], "the products' complex": ["C -1.852 -1.191 -1.546", "Si -0.096 -1.637 -1.165", "C 0.376 -3.361 -1.632", "C 0.282 -1.245 0.633", "Cl 2.024 -1.559 1.062", "O -0.458 2.132 0.980", "Si -2.045 1.945 1.120", "F 0.862 -0.618 -2.042", "O 1.378 1.734 2.770", "O 1.064 2.158 -1.133", "O 3.205 2.241 0.682", "H -2.537 -1.783 -0.918", "H -2.044 -0.123 -1.354", "H -2.083 -1.402 -2.602", "H 1.442 -3.556 -1.434", "H -0.221 -4.080 -1.047", "H 0.179 -3.542 -2.701", "H -0.328 -1.866 1.304", "H 0.086 -0.188 0.862", "H -2.659 2.853 2.144", "H -2.779 2.218 -0.158", "H -2.450 0.560 1.525", "H 1.387 0.788 2.973", "H 0.615 1.858 2.112", "H 0.419 2.127 -0.354", "H 2.536 2.216 -0.039", "H 2.668 2.050 1.483", "H 1.030 1.271 -1.527"]}, "run_times": ["search by a learned potential (OrbMol-v2) plus a model of solvation (28 atoms): 1,070 s on 32 vCPUs (AMD EPYC).", "convergence of saddles, with the descents to their ends, by B3LYP-D4 in C-PCM water, in PySCF, 2 runs (28 atoms): 728 to 863 s each on 8 vCPUs (AMD EPYC, Intel Xeon).", "relaxation of the lowest candidates by B3LYP-D4 in C-PCM water, in PySCF, 3 runs (28 atoms): 345 to 710 s each on 8 vCPUs (AMD EPYC).", "vibrations by B3LYP-D4 in C-PCM water, in PySCF, 6 runs (18 to 28 atoms): 253 to 1,493 s each on 16 vCPUs (AMD EPYC, Intel Xeon).", "search by a learned potential (OrbMol-v2) plus a model of solvation, 3 runs (10 to 18 atoms): 19 to 211 s each on 16 vCPUs (AMD EPYC, Intel Xeon).", "relaxation of the lowest candidates by B3LYP-D4 in C-PCM water, in PySCF, 5 runs (2 to 18 atoms): 12 to 383 s each on 4 vCPUs (AMD EPYC, Intel Xeon).", "vibrations by B3LYP-D4 in C-PCM water, in PySCF, 4 runs (2 to 14 atoms): 7 to 375 s each on 4 vCPUs (AMD EPYC, Intel Xeon).", "search by a learned potential (OrbMol-v2) plus a model of solvation, 2 runs (2 to 6 atoms): 11 to 18 s each on 4 vCPUs (AMD EPYC).", "def2-TZVPD single points in PySCF, in four functionals in SMD water, and in ωB97M-V also in C-PCM and a vacuum, 10 runs (2 to 28 atoms): 11 to 1,280 s each on 4 vCPUs (AMD EPYC, Intel Xeon)."]}